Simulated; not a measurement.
{"formula": "KSnMoF6", "space_group": "P3", "property": "magnetic ground state among collinear orders", "method": {"name": "r²SCAN+U (U = 2.7 eV on Mo)", "program": "dft", "known_error": "On oxides and halides with a U in our tests, it told rightly whether a magnet has a net moment or is an antiferromagnet in 158 of 184, missed measured ordered moments by 0.3 μB on average, and gave an order to 10 of 11 that really have none. Its competing phases and elements may have used any of our builds. Put on one zero, their energies agreed within 0.13 meV per atom in nine of ten, but about one magnetic run in fifty ended in another state."}, "notes": ["The moments are spins alone, and a site's is that within a sphere whose radius is about 0.4 of its atom's shortest bond. That holds only a third to three quarters of a 4d or 5d ion's spin.", "A label such as F2 counts that element's sites, in the structure's order.", "The values with spin–orbit coupling rest on a further run, with no atom moved and the spins started along c. All the others leave it out.", "The gap in r²SCAN+U may be too narrow, but a U on Mo or W can also open a gap in a crystal that is really a metal."], "caution": "Some of these results are doubtful; see the notes after them.", "values": {"magnetic_order": "antiferromagnetic", "kind_of_order_is_decided_in_this_method": true, "net_moment_μB_per_formula_unit": 0.0, "site_moments_μB": {"Mo": [1.68, -1.68], "F2": [0.03, -0.03]}, "with_spin_orbit": {"sizes_of_spin_moments_μB": {"Mo": 1.68}}, "without_it_on_the_same_k_points": {"sizes_of_spin_moments_μB": {"Mo": 1.68}}, "list_of_orders": [{"order": "the ground state's order (spins opposed in all of the Mo–Mo pairs at 4.46 Å and none at 6.02 Å)", "energy_meV_per_magnetic_atom": -0.9}, {"order": "spins opposed in all of the Mo–Mo pairs at 4.46 Å and 2/3 at 6.02 Å", "energy_meV_per_magnetic_atom": -0.8}, {"order": "parallel spins", "energy_meV_per_magnetic_atom": 0}, {"order": "spins opposed in none of the Mo–Mo pairs at 4.46 Å and 2/3 at 6.02 Å", "energy_meV_per_magnetic_atom": 0.1}]}, "structure": {"cell": {"a": 6.018, "c": 4.458}, "sites": [["K", "1a", 0, 0, 0], ["Sn", "1b", "1/3", "2/3", 0.4632], ["Mo", "1c", "2/3", "1/3", 0.337], ["F", "3d", 0.0251, 0.5731, 0.1268], ["F", "3d", 0.3349, 0.0994, 0.5558]], "relaxed_in": "r²SCAN+U (U = 2.7 eV on Mo)", "starting_structure": "a calculated one from the Alexandria database"}, "ground_state": {"method": "r²SCAN+U", "program": "dft", "energy_above_hull_meV_per_atom": 30}, "notes_on_the_results": {"notes": ["By their coarse meshes of k-points, the list's energies can be several meV off.", "Spins are opposed in all of the Mo–Mo pairs at 4.46 Å and in none at 6.02 Å. The spins form alternating (001) layers, 4.5 Å apart.", "This is the lowest state found from five collinear starts. The list's distances and energies, per Mo, are from rougher runs with fewer k-points, on the structure relaxed from parallel spins. With the full k-points, and relaxed only where that promised a gain, this state lies 0.9 meV per Mo below parallel spins. Relaxing this order promised next to no gain, so its structure is the one to which the parallel start relaxed. The list leaves out the state without moments, which lies at +3230."]}}